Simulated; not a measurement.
{"formula": "LaBiO4", "space_group": "P2_1/c", "property": "infrared spectrum", "method": {"name": "r²SCAN, from the harmonic vibrations at Γ and the Born charges", "program": "dft", "known_error": "In our tests of r²SCAN on 200 measured infrared and Raman lines of 41 crystals, half of the frequencies were within 1.6% and nine in ten within 7%, soft ones worst, but no intensity was compared with a measurement."}, "notes": ["By symmetry, the optical modes are 18Ag + 18Bg, seen in Raman spectra alone; and 17Au + 16Bu, seen in infrared spectra alone.", "Only a few kinds of bond are examined in naming a mode's motion, so it may also stretch others.", "The lines are at their harmonic, transverse frequencies. Stability away from Γ wasn't calculated. Intensities are areas, averaged over directions and for a mole of the formula as it's written. A relative one has the largest as 100, and is null where symmetry forbids the line. Brackets give the direction of the field that is absorbed. Only the main shares of the kinetic energy are given.", "The values leave out spin–orbit coupling.", "The remaining notes are on the crystal's structure and ground state.", "The gap in r²SCAN is typically 20 to 30% too narrow, by our tests."], "values": {"infrared_active_lines": 33, "strongest_line_cm-1": 291, "its_intensity_km_per_mol": 837, "total_intensity_km_per_mol": 5202, "highest_polar_longitudinal_frequency_cm-1": 652, "lines": [{"frequency_cm-1": 63, "symmetry": "Bg", "relative_intensity": null, "raman_active": true, "kinetic_energy": "La 51%, Bi 40%"}, {"frequency_cm-1": 70, "symmetry": "Ag", "relative_intensity": null, "raman_active": true, "kinetic_energy": "Bi 76%, La 17%"}, {"frequency_cm-1": 93, "symmetry": "Au (∥ b)", "relative_intensity": 0, "raman_active": false, "kinetic_energy": "La 88%"}, {"frequency_cm-1": 95, "symmetry": "Bg", "relative_intensity": null, "raman_active": true, "kinetic_energy": "Bi 47%, La 32%, O 21%"}, {"frequency_cm-1": 101, "symmetry": "Ag", "relative_intensity": null, "raman_active": true, "kinetic_energy": "La 89%"}, {"frequency_cm-1": 102, "symmetry": "Bu (⊥ b)", "relative_intensity": 3, "raman_active": false, "kinetic_energy": "La 56%, Bi 32%"}, {"frequency_cm-1": 103, "symmetry": "Ag", "relative_intensity": null, "raman_active": true, "kinetic_energy": "Bi 82%"}, {"frequency_cm-1": 110, "symmetry": "Au (∥ b)", "relative_intensity": 13, "raman_active": false, "kinetic_energy": "O 72%, La 19%"}, {"frequency_cm-1": 115, "symmetry": "Bg", "relative_intensity": null, "raman_active": true, "kinetic_energy": "La 47%, Bi 43%"}, {"frequency_cm-1": 121, "symmetry": "Ag", "relative_intensity": null, "raman_active": true, "kinetic_energy": "La 69%, Bi 28%"}, {"frequency_cm-1": 126, "symmetry": "Bu (⊥ b)", "relative_intensity": 4, "raman_active": false, "kinetic_energy": "La 83%"}, {"frequency_cm-1": 126, "symmetry": "Ag", "relative_intensity": null, "raman_active": true, "kinetic_energy": "La 64%, Bi 29%"}, {"frequency_cm-1": 135, "symmetry": "Au (∥ b)", "relative_intensity": 0, "raman_active": false, "kinetic_energy": "Bi 54%, O 39%"}, {"frequency_cm-1": 138, "symmetry": "Bu (⊥ b)", "relative_intensity": 17, "raman_active": false, "kinetic_energy": "La 66%, O 19%, Bi 15%"}, {"frequency_cm-1": 139, "symmetry": "Bg", "relative_intensity": null, "raman_active": true, "kinetic_energy": "O 48%, La 40%"}, {"frequency_cm-1": 140, "symmetry": "Ag", "relative_intensity": null, "raman_active": true, "kinetic_energy": "Bi 40%, La 38%, O 22%"}, {"frequency_cm-1": 150, "symmetry": "Au (∥ b)", "relative_intensity": 0, "raman_active": false, "kinetic_energy": "Bi 50%, La 36%"}, {"frequency_cm-1": 151, "symmetry": "Bu (⊥ b)", "relative_intensity": 6, "raman_active": false, "kinetic_energy": "Bi 70%, O 29%"}, {"frequency_cm-1": 154, "symmetry": "Bg", "relative_intensity": null, "raman_active": true, "kinetic_energy": "Bi 54%, O 28%, La 18%"}, {"frequency_cm-1": 159, "symmetry": "Au (∥ b)", "relative_intensity": 0, "raman_active": false, "kinetic_energy": "O 69%, Bi 27%"}, {"frequency_cm-1": 165, "symmetry": "Bu (⊥ b)", "relative_intensity": 7, "raman_active": false, "kinetic_energy": "O 76%, Bi 16%"}, {"frequency_cm-1": 166, "symmetry": "Au (∥ b)", "relative_intensity": 0, "raman_active": false, "kinetic_energy": "La 76%, O 16%"}, {"frequency_cm-1": 180, "symmetry": "Bg", "relative_intensity": null, "raman_active": true, "kinetic_energy": "La 51%, Bi 26%, O 23%"}, {"frequency_cm-1": 180, "symmetry": "Ag", "relative_intensity": null, "raman_active": true, "kinetic_energy": "O 94%"}, {"frequency_cm-1": 203, "symmetry": "Bu (⊥ b)", "relative_intensity": 9, "raman_active": false, "kinetic_energy": "O 82%"}, {"frequency_cm-1": 210, "symmetry": "Au (∥ b)", "relative_intensity": 12, "raman_active": false, "kinetic_energy": "O 52%, Bi 38%"}, {"frequency_cm-1": 217, "symmetry": "Bg", "relative_intensity": null, "raman_active": true, "kinetic_energy": "O 41%, La 39%, Bi 21%"}, {"frequency_cm-1": 229, "symmetry": "Ag", "relative_intensity": null, "raman_active": true, "kinetic_energy": "O 91%"}, {"frequency_cm-1": 235, "symmetry": "Bu (⊥ b)", "relative_intensity": 8, "raman_active": false, "kinetic_energy": "O 77%, Bi 19%"}, {"frequency_cm-1": 240, "symmetry": "Bg", "relative_intensity": null, "raman_active": true, "kinetic_energy": "O 70%, Bi 17%"}, {"frequency_cm-1": 244, "symmetry": "Au (∥ b)", "relative_intensity": 24, "raman_active": false, "kinetic_energy": "O 48%, Bi 32%, La 20%"}, {"frequency_cm-1": 257, "symmetry": "Bu (⊥ b)", "relative_intensity": 33, "raman_active": false, "kinetic_energy": "O 95%"}, {"frequency_cm-1": 258, "symmetry": "Ag", "relative_intensity": null, "raman_active": true, "kinetic_energy": "O 92%"}, {"frequency_cm-1": 274, "symmetry": "Bg", "relative_intensity": null, "raman_active": true, "kinetic_energy": "O 90%"}, {"frequency_cm-1": 277, "symmetry": "Au (∥ b)", "relative_intensity": 1, "raman_active": false, "kinetic_energy": "O 98%"}, {"frequency_cm-1": 288, "symmetry": "Ag", "relative_intensity": null, "raman_active": true, "kinetic_energy": "O 90%"}, {"frequency_cm-1": 291, "symmetry": "Bu (⊥ b)", "relative_intensity": 100, "raman_active": false, "kinetic_energy": "O 92%"}, {"frequency_cm-1": 308, "symmetry": "Ag", "relative_intensity": null, "raman_active": true, "kinetic_energy": "O 93%"}, {"frequency_cm-1": 310, "symmetry": "Bg", "relative_intensity": null, "raman_active": true, "kinetic_energy": "O 94%"}, {"frequency_cm-1": 326, "symmetry": "Au (∥ b)", "relative_intensity": 57, "raman_active": false, "kinetic_energy": "O 94%"}, {"frequency_cm-1": 336, "symmetry": "Ag", "relative_intensity": null, "raman_active": true, "kinetic_energy": "O 96%"}, {"frequency_cm-1": 336, "symmetry": "Au (∥ b)", "relative_intensity": 5, "raman_active": false, "kinetic_energy": "O 94%"}, {"frequency_cm-1": 348, "symmetry": "Bg", "relative_intensity": null, "raman_active": true, "kinetic_energy": "O 96%"}, {"frequency_cm-1": 358, "symmetry": "Bu (⊥ b)", "relative_intensity": 79, "raman_active": false, "kinetic_energy": "O 92%"}, {"frequency_cm-1": 362, "symmetry": "Bg", "relative_intensity": null, "raman_active": true, "kinetic_energy": "O 90%"}, {"frequency_cm-1": 369, "symmetry": "Bu (⊥ b)", "relative_intensity": 11, "raman_active": false, "kinetic_energy": "O 99%"}, {"frequency_cm-1": 378, "symmetry": "Au (∥ b)", "relative_intensity": 32, "raman_active": false, "kinetic_energy": "O 96%"}, {"frequency_cm-1": 393, "symmetry": "Ag", "relative_intensity": null, "raman_active": true, "kinetic_energy": "O 99%"}, {"frequency_cm-1": 396, "symmetry": "Bg", "relative_intensity": null, "raman_active": true, "kinetic_energy": "O 92%"}, {"frequency_cm-1": 397, "symmetry": "Au (∥ b)", "relative_intensity": 32, "raman_active": false, "kinetic_energy": "O 96%"}, {"frequency_cm-1": 413, "symmetry": "Ag", "relative_intensity": null, "raman_active": true, "kinetic_energy": "O 96%"}, {"frequency_cm-1": 437, "symmetry": "Bu (⊥ b)", "relative_intensity": 36, "raman_active": false, "kinetic_energy": "O 95%", "motion": "stretches Bi–O"}, {"frequency_cm-1": 439, "symmetry": "Ag", "relative_intensity": null, "raman_active": true, "kinetic_energy": "O 98%", "motion": "stretches Bi–O"}, {"frequency_cm-1": 459, "symmetry": "Bg", "relative_intensity": null, "raman_active": true, "kinetic_energy": "O 98%", "motion": "stretches Bi–O"}, {"frequency_cm-1": 464, "symmetry": "Bu (⊥ b)", "relative_intensity": 39, "raman_active": false, "kinetic_energy": "O 98%", "motion": "stretches Bi–O"}, {"frequency_cm-1": 468, "symmetry": "Bg", "relative_intensity": null, "raman_active": true, "kinetic_energy": "O 97%", "motion": "stretches Bi–O"}, {"frequency_cm-1": 495, "symmetry": "Au (∥ b)", "relative_intensity": 0, "raman_active": false, "kinetic_energy": "O 98%", "motion": "stretches Bi–O"}, {"frequency_cm-1": 515, "symmetry": "Au (∥ b)", "relative_intensity": 11, "raman_active": false, "kinetic_energy": "O 98%", "motion": "stretches Bi–O"}, {"frequency_cm-1": 531, "symmetry": "Bg", "relative_intensity": null, "raman_active": true, "kinetic_energy": "O 97%", "motion": "stretches Bi–O"}, {"frequency_cm-1": 550, "symmetry": "Ag", "relative_intensity": null, "raman_active": true, "kinetic_energy": "O 97%", "motion": "stretches Bi–O"}, {"frequency_cm-1": 566, "symmetry": "Au (∥ b)", "relative_intensity": 22, "raman_active": false, "kinetic_energy": "O 98%", "motion": "stretches Bi–O"}, {"frequency_cm-1": 566, "symmetry": "Bu (⊥ b)", "relative_intensity": 41, "raman_active": false, "kinetic_energy": "O 98%", "motion": "stretches Bi–O"}, {"frequency_cm-1": 567, "symmetry": "Bg", "relative_intensity": null, "raman_active": true, "kinetic_energy": "O 97%", "motion": "stretches Bi–O"}, {"frequency_cm-1": 571, "symmetry": "Ag", "relative_intensity": null, "raman_active": true, "kinetic_energy": "O 97%", "motion": "stretches Bi–O"}, {"frequency_cm-1": 590, "symmetry": "Bu (⊥ b)", "relative_intensity": 11, "raman_active": false, "kinetic_energy": "O 98%", "motion": "stretches Bi–O"}, {"frequency_cm-1": 604, "symmetry": "Ag", "relative_intensity": null, "raman_active": true, "kinetic_energy": "O 97%", "motion": "stretches Bi–O"}, {"frequency_cm-1": 620, "symmetry": "Bu (⊥ b)", "relative_intensity": 4, "raman_active": false, "kinetic_energy": "O 99%", "motion": "stretches Bi–O"}, {"frequency_cm-1": 632, "symmetry": "Bg", "relative_intensity": null, "raman_active": true, "kinetic_energy": "O 100%", "motion": "stretches Bi–O"}, {"frequency_cm-1": 644, "symmetry": "Au (∥ b)", "relative_intensity": 3, "raman_active": false, "kinetic_energy": "O 98%", "motion": "stretches Bi–O"}]}, "structure": {"cell": {"a": 7.945, "b": 5.706, "c": 8.001, "beta": 99.07}, "sites": [["La", "4e", 0.1429, 0.2323, 0.3959], ["Bi", "4e", 0.3375, 0.7304, 0.191], ["O", "4e", 0.1169, 0.5146, 0.1681], ["O", "4e", 0.1631, 0.5036, 0.626], ["O", "4e", 0.3283, 0.6259, 0.9365], ["O", "4e", 0.4305, 0.0958, 0.8063]], "relaxed_in": "r²SCAN", "starting_structure": "a calculated one from the Alexandria database"}, "ground_state": {"method": "r²SCAN", "program": "dft", "energy_above_hull_meV_per_atom": 0, "magnetic_order": "none"}, "notes_on_the_results": {"notes": ["The Born charges, as means over directions and each element's atoms, are 4.34 for La, 5.09 for Bi and −2.36 for O. A line's dipole needn't follow from the mean Born charges, since their principal values run from −3.33 to −1.20 for O."]}, "run_times": {"this_property": ["r²SCAN DFPT Γ-point phonons, permittivity and Born charges with their ground state (24 atoms, 72 k-points, further k-points of its own for the field's response): 3.2 min on 16 vCPUs (AMD EPYC)."]}}